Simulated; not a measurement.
{"material": "amorphous SiO₂/largely crystalline HfO₂ with an oxide layer of 75% V and 25% Nb", "family": "dipole layers between amorphous silica and largely crystalline hafnia", "design": {"dopant": "V", "codopant": "Nb", "share": 25}, "added_cations_1e14_per_cm2": {"Nb": 1.81, "V": 5.44}, "method": "Learned potentials made this structure. NEP89 quenched the two films, and PET-MAD relaxed them, and then, with every mass set to 25 u, melted the middle of the stack at 5000 K, held it at 3200 K for 4.5 ps, cooled it to 1400 K in 9 ps and then to 100 K, and relaxed it. r²SCAN at 500 eV (PAW, Γ point, dipole correction) then relaxed it for up to 12 steps, towards 0.12 eV/Å. Atoms tagged 0 stayed where the potentials put them, and those tagged 2 moved as one body. The undoped stacks' and crystalline oxides' values were calculated beforehand in the DFT code, with the same PAW files. A threshold shift is the vacuum step of a blank, which is the same stack with a layer of HfO₂, less this stack's.", "check_against_measurements": "This method missed its check: for six elements, differences between mean shifts were 0.32 V off, where 0.25 was allowed and predicting no change gives 0.44. That supports a large change's direction, and not its size. The other quantities are unchecked. No measured shift was compared for Nb. No measured shift was compared for V.", "limits": "There is no silicon channel, gate metal or fixed charge, and the layer was put at the interface by hand. The potentials have no explicit long-range electrostatics. PET-MAD's energies favour large dipoles more than r²SCAN's do, so it probably exaggerates differences between layers. The slab's free faces can set its gap. The melt's height is fixed by an assumed volume for each oxide, which the added thickness mostly repeats.", "note": "This is one small glass. Its step scatters from glass to glass by 0.6 to 1.2 V, depending on the layer, so only the mean of many is a prediction. A state's shares are as the DFT code divides it among the atoms, and another division would give other shares.", "zero_of_the_shifts": "The blank only adds HfO₂ to HfO₂, which should shift nothing, yet its vacuum step lies 0.26 ± 0.05 V from that of the stack with no layer, for an unknown cause. So the zero of these shifts is unsure by about that much, and those from the blank were mostly more negative than the measured ones.", "threshold_shift_of_all_cells_V": {"mean": -0.271, "standard_error": 0.072, "cells": 125, "mean_from_the_stack_with_no_layer": -0.012}, "r2SCAN": {"vacuum_step_hafnia_less_silica_eV": -1.511, "slab_gap_eV": 2.046, "highest_filled_state_shares": {"Si": 0.0, "O": 0.95, "Hf": 0.03, "V": 0.02, "Nb": 0.01}, "lowest_empty_state_shares": {"Si": 0.0, "O": 0.21, "Hf": 0.03, "V": 0.76, "Nb": 0.0}, "threshold_shift_V": -0.284, "largest_force_left_eV_per_angstrom": 1.121, "dopants": {"Nb": {"effective_coordination_number": 4.85, "oxygen_bond_angstrom": 1.933, "share_of_its_oxygens_on_Si": 0.11, "share_of_its_oxygens_on_Hf": 0.33}, "V": {"effective_coordination_number": 4.01, "oxygen_bond_angstrom": 1.73, "share_of_its_oxygens_on_Si": 0.08, "share_of_its_oxygens_on_Hf": 0.54}}, "Si_O_Si_bridges": 46, "oxygens_on_one_Si": 4, "O_O_bonds": 0}, "structure_from_the_learned_potentials": {"cell_angstrom": [10.5, 10.5, 30.0], "elements": "Si O O Si O O Si O O O O O O O O O O O Si Si O Si O O O O Si Si O O Si O O Si Si O Si O Si Si O O O O Si Si O O O O O O O Si Si O O O Si Si Si O O Si O O O Si O O O Si O O O O Hf O O O O Hf O O O O Hf O O O O O O Hf O Hf O O Hf O O O O Hf Hf Hf Hf Hf O Hf Hf Hf Hf O Hf Hf Hf O Hf O O O O Hf O Hf O O O O O O O O O O Hf O O Hf O Hf O O V V O Nb O V O O O V Nb O O O O O V O O O O O O O O O V O", "tags": "0010011010001101100100001001101110110010011110000110110111001001011101011112112111121122221212222122122211212111212211221112211122121222112221121111111111111111111111111111", "positions_angstrom": [[9.808, 4.388, 6.043], [6.827, 3.411, 7.837], [10.053, 6.301, 12.631], [0.954, 9.727, 6.491], [6.502, 7.398, 5.495], [4.923, 6.932, 9.949], [3.026, 4.509, 9.199], [2.878, 5.903, 8.399], [8.474, 7.918, 9.786], [0.759, 0.532, 5.505], [5.803, 4.938, 6.047], [9.678, 7.114, 7.499], [2.576, 9.164, 17.228], [4.328, 0.911, 11.591], [9.866, 4.404, 7.658], [2.869, 8.248, 9.192], [9.728, 1.754, 12.277], [4.779, 7.23, 7.332], [6.358, 0.833, 6.479], [8.607, 0.569, 12.506], [8.28, 4.0, 5.649], [10.03, 7.358, 5.936], [0.396, 3.266, 5.551], [7.738, 0.859, 7.378], [6.173, 4.686, 10.086], [0.888, 8.255, 5.81], [6.811, 3.658, 6.241], [9.339, 9.217, 10.302], [2.464, 9.631, 11.281], [4.859, 0.7, 7.195], [0.031, 4.167, 9.104], [1.691, 6.883, 11.256], [5.429, 3.063, 12.446], [3.263, 0.778, 7.629], [5.834, 3.44, 9.112], [3.558, 4.834, 10.714], [3.914, 7.117, 8.675], [10.159, 9.804, 7.513], [5.726, 1.743, 11.562], [6.037, 6.415, 6.69], [4.265, 3.652, 8.656], [0.816, 4.111, 11.936], [6.022, 2.103, 9.998], [1.619, 3.787, 9.015], [5.031, 5.576, 10.82], [0.844, 1.93, 6.356], [7.196, 6.24, 7.849], [6.655, 10.052, 5.498], [10.175, 5.834, 5.369], [1.688, 1.686, 11.267], [10.355, 5.527, 9.994], [2.39, 1.992, 6.919], [0.373, 8.801, 10.069], [2.896, 0.645, 10.85], [7.415, 8.677, 5.892], [8.987, 9.645, 11.814], [10.001, 2.929, 10.024], [3.147, 0.842, 9.245], [9.21, 0.554, 8.024], [8.287, 7.394, 8.267], [0.336, 2.602, 11.406], [6.299, 2.237, 5.634], [8.869, 8.301, 5.248], [1.864, 8.34, 10.484], [10.222, 1.77, 7.555], [6.24, 4.378, 14.484], [7.075, 1.016, 12.131], [5.118, 4.388, 13.311], [7.6, 8.695, 7.534], [8.989, 0.14, 9.558], [2.43, 9.941, 7.159], [0.521, 5.708, 11.488], [6.161, 2.835, 20.922], [0.68, 8.344, 19.15], [9.723, 5.554, 21.111], [6.284, 9.061, 24.741], [2.569, 4.442, 15.615], [9.806, 8.146, 21.134], [2.786, 9.063, 24.743], [3.382, 1.022, 18.596], [3.708, 2.752, 16.223], [1.014, 1.592, 20.629], [6.298, 0.245, 21.108], [4.531, 6.658, 22.739], [7.977, 3.078, 19.252], [1.158, 5.756, 15.002], [4.529, 2.66, 24.315], [9.782, 6.622, 24.7], [1.032, 9.382, 22.93], [2.782, 3.808, 24.752], [0.723, 0.192, 19.216], [6.28, 1.367, 24.686], [8.442, 8.386, 19.178], [2.783, 10.498, 23.209], [1.025, 1.412, 22.73], [6.284, 10.498, 23.213], [4.528, 1.407, 22.729], [7.483, 10.448, 16.577], [9.784, 0.002, 23.216], [9.784, 9.065, 24.748], [4.469, 7.443, 16.081], [4.534, 9.38, 22.924], [8.033, 1.411, 22.734], [4.534, 7.914, 24.319], [2.628, 4.327, 19.27], [7.945, 1.639, 20.647], [1.03, 2.66, 24.32], [6.577, 9.624, 19.278], [6.277, 3.809, 24.742], [0.994, 6.901, 20.622], [8.045, 6.905, 20.65], [9.639, 4.29, 19.444], [8.035, 7.914, 24.32], [6.25, 5.578, 21.05], [6.281, 5.248, 23.219], [2.781, 5.249, 23.225], [6.318, 4.222, 19.402], [4.538, 8.994, 19.387], [1.033, 7.916, 24.325], [9.781, 1.369, 24.69], [7.868, 2.343, 15.394], [6.405, 8.347, 17.628], [2.786, 0.261, 21.029], [9.783, 5.252, 23.226], [8.036, 6.66, 22.738], [4.586, 7.209, 20.603], [9.856, 2.774, 20.808], [9.812, 0.197, 21.176], [8.033, 4.134, 22.933], [8.037, 9.383, 22.927], [2.931, 5.582, 20.86], [2.783, 6.621, 24.696], [6.274, 3.442, 17.289], [2.778, 1.367, 24.681], [1.032, 4.135, 22.938], [6.286, 6.618, 24.69], [2.528, 9.57, 19.23], [2.642, 2.798, 20.703], [4.528, 4.131, 22.928], [8.031, 2.662, 24.32], [9.78, 3.811, 24.752], [4.499, 1.646, 20.503], [9.43, 3.795, 17.269], [1.029, 6.663, 22.742], [3.756, 9.158, 16.007], [8.5, 0.78, 15.691], [8.9, 5.014, 15.034], [7.404, 4.169, 15.871], [4.756, 0.142, 16.347], [5.638, 6.948, 17.265], [5.884, 1.057, 18.869], [3.697, 4.507, 14.004], [1.066, 3.051, 15.775], [0.142, 2.632, 17.094], [4.679, 1.732, 17.366], [0.861, 5.455, 19.213], [2.678, 8.042, 20.667], [5.078, 6.183, 18.811], [6.422, 8.12, 20.749], [0.948, 2.909, 18.671], [9.8, 9.392, 19.799], [6.818, 5.954, 16.604], [9.684, 7.614, 15.042], [3.069, 9.326, 14.6], [9.963, 1.088, 16.734], [4.463, 3.321, 19.079], [8.668, 0.138, 14.081], [5.383, 5.704, 12.378], [8.392, 0.212, 19.282], [2.917, 5.019, 17.428], [10.087, 6.21, 14.44], [8.038, 5.559, 19.143]]}, "structure_after_r2SCAN": {"cell_angstrom": [10.5, 10.5, 30.0], "elements": "Si O O Si O O Si O O O O O O O O O O O Si Si O Si O O O O Si Si O O Si O O Si Si O Si O Si Si O O O O Si Si O O O O O O O Si Si O O O Si Si Si O O Si O O O Si O O O Si O O O O Hf O O O O Hf O O O O Hf O O O O O O Hf O Hf O O Hf O O O O Hf Hf Hf Hf Hf O Hf Hf Hf Hf O Hf Hf Hf O Hf O O O O Hf O Hf O O O O O O O O O O Hf O O Hf O Hf O O V V O Nb O V O O O V Nb O O O O O V O O O O O O O O O V O", "tags": "0010011010001101100100001001101110110010011110000110110111001001011101011112112111121122221212222122122211212111212211221112211122121222112221121111111111111111111111111111", "positions_angstrom": [[9.808, 4.388, 6.043], [6.827, 3.411, 7.837], [10.057, 6.334, 12.627], [0.954, 9.727, 6.491], [6.502, 7.398, 5.495], [4.916, 6.951, 9.952], [3.027, 4.51, 9.197], [2.878, 5.903, 8.399], [8.477, 7.93, 9.788], [0.759, 0.532, 5.505], [5.803, 4.938, 6.047], [9.678, 7.114, 7.499], [2.591, 9.576, 17.32], [4.326, 0.967, 11.617], [9.866, 4.404, 7.658], [2.855, 8.243, 9.187], [9.74, 1.769, 12.28], [4.779, 7.23, 7.332], [6.358, 0.833, 6.479], [8.61, 0.604, 12.544], [8.28, 4.0, 5.649], [10.03, 7.358, 5.936], [0.396, 3.266, 5.551], [7.738, 0.859, 7.378], [6.173, 4.71, 10.074], [0.888, 8.255, 5.81], [6.811, 3.658, 6.241], [9.325, 9.232, 10.327], [2.504, 9.639, 11.282], [4.859, 0.7, 7.195], [0.032, 4.176, 9.103], [1.699, 6.896, 11.26], [5.457, 3.107, 12.52], [3.263, 0.778, 7.629], [5.836, 3.451, 9.114], [3.562, 4.842, 10.714], [3.914, 7.117, 8.675], [10.159, 9.804, 7.513], [5.732, 1.79, 11.606], [6.037, 6.415, 6.69], [4.265, 3.652, 8.656], [0.817, 4.126, 11.934], [6.026, 2.142, 10.041], [1.619, 3.794, 9.014], [5.03, 5.592, 10.812], [0.844, 1.93, 6.356], [7.196, 6.24, 7.849], [6.655, 10.052, 5.498], [10.175, 5.834, 5.369], [1.691, 1.694, 11.254], [10.356, 5.535, 9.996], [2.39, 1.992, 6.919], [0.369, 8.832, 10.127], [2.911, 0.662, 10.854], [7.415, 8.677, 5.892], [8.951, 9.675, 11.838], [10.005, 2.938, 10.025], [3.164, 0.841, 9.249], [9.21, 0.554, 8.024], [8.287, 7.394, 8.267], [0.342, 2.611, 11.403], [6.299, 2.237, 5.634], [8.869, 8.301, 5.248], [1.87, 8.356, 10.489], [10.222, 1.77, 7.555], [6.559, 4.564, 14.368], [7.076, 1.057, 12.179], [5.285, 4.477, 13.355], [7.6, 8.695, 7.534], [8.99, 0.145, 9.561], [2.43, 9.941, 7.159], [0.526, 5.723, 11.484], [6.181, 3.294, 21.045], [0.746, 8.787, 19.257], [9.804, 6.009, 21.182], [6.351, 9.535, 24.833], [2.639, 4.69, 15.659], [9.892, 8.606, 21.244], [2.853, 9.538, 24.834], [3.502, 1.398, 18.765], [3.518, 2.948, 16.419], [1.114, 2.065, 20.705], [6.371, 0.682, 21.187], [4.597, 7.132, 22.83], [7.928, 3.575, 19.327], [1.271, 5.994, 14.899], [4.596, 3.134, 24.406], [9.849, 7.096, 24.791], [1.099, 9.857, 23.021], [2.849, 4.283, 24.844], [0.795, 0.648, 19.319], [6.347, 1.841, 24.777], [8.534, 8.847, 19.281], [2.85, 10.972, 23.301], [1.092, 1.886, 22.821], [6.351, 10.972, 23.304], [4.595, 1.882, 22.821], [7.538, 11.0, 16.65], [9.85, 0.476, 23.307], [9.851, 9.54, 24.839], [4.503, 7.791, 16.253], [4.6, 9.855, 23.015], [8.1, 1.885, 22.825], [4.601, 8.388, 24.411], [2.751, 4.797, 19.276], [7.959, 2.102, 20.71], [1.097, 3.134, 24.411], [6.642, 10.019, 19.338], [6.344, 4.283, 24.834], [1.073, 7.335, 20.698], [8.145, 7.399, 20.75], [9.674, 4.746, 19.475], [8.102, 8.388, 24.412], [6.316, 6.04, 21.184], [6.348, 5.723, 23.31], [2.848, 5.724, 23.317], [6.341, 4.742, 19.631], [4.613, 9.386, 19.432], [1.1, 8.39, 24.416], [9.847, 1.844, 24.782], [8.378, 2.686, 15.251], [6.545, 8.489, 17.773], [2.849, 0.739, 21.142], [9.849, 5.726, 23.318], [8.103, 7.134, 22.829], [4.609, 7.697, 20.743], [9.908, 3.211, 20.79], [9.888, 0.65, 21.259], [8.1, 4.608, 23.024], [8.103, 9.857, 23.019], [2.989, 6.054, 20.921], [2.85, 7.095, 24.787], [6.308, 3.199, 16.884], [2.845, 1.841, 24.772], [1.098, 4.61, 23.029], [6.352, 7.093, 24.782], [2.62, 10.037, 19.304], [2.728, 3.283, 20.703], [4.595, 4.606, 23.019], [8.098, 3.137, 24.411], [9.847, 4.285, 24.843], [4.553, 2.059, 20.538], [9.405, 4.085, 17.377], [1.095, 7.137, 22.833], [3.774, 9.508, 16.105], [8.694, 1.058, 15.696], [8.92, 5.535, 15.246], [7.556, 4.364, 15.886], [4.831, 0.435, 16.408], [5.604, 7.187, 17.428], [5.934, 1.433, 18.97], [3.952, 4.628, 14.21], [1.002, 3.427, 15.783], [0.188, 2.956, 17.146], [4.831, 2.098, 17.35], [0.941, 5.859, 19.284], [2.732, 8.537, 20.803], [4.974, 6.574, 19.001], [6.488, 8.56, 20.829], [1.054, 3.317, 18.651], [9.887, 9.877, 19.915], [6.549, 5.826, 16.913], [9.982, 7.987, 14.845], [3.063, 9.649, 14.709], [10.128, 1.351, 16.81], [4.618, 3.781, 19.04], [8.691, 0.247, 14.141], [5.415, 5.755, 12.356], [8.452, 0.669, 19.371], [2.99, 5.432, 17.394], [10.195, 6.496, 14.414], [8.086, 6.045, 19.261]]}, "run_times": ["melt and quench of 2 cells with the learned potential PET-MAD, 64 runs (172 atoms): 3,737 to 7,446 s each on 4 vCPUs (AMD EPYC, Intel Xeon).", "r²SCAN relaxation, 128 runs (172 atoms): 113 to 1,363 s each on 16 vCPUs (AMD EPYC, Intel Xeon).", "HSE06 single point, 4 runs (172 atoms): 660 to 1,230 s each on 16 vCPUs (AMD EPYC, Intel Xeon)."]}